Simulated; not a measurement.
{"material": "amorphous SiO₂/largely crystalline HfO₂ with an oxide layer of 75% Ti and 25% Mg", "family": "dipole layers between amorphous silica and largely crystalline hafnia", "design": {"dopant": "Mg", "codopant": "Ti", "share": 75}, "added_cations_1e14_per_cm2": {"Mg": 1.81, "Ti": 5.44}, "method": "Learned potentials made this structure. NEP89 quenched the two films, and PET-MAD relaxed them, and then, with every mass set to 25 u, melted the middle of the stack at 5000 K, held it at 3200 K for 4.5 ps, cooled it to 1400 K in 9 ps and then to 100 K, and relaxed it. r²SCAN at 500 eV (PAW, Γ point, dipole correction) then relaxed it for up to 12 steps, towards 0.12 eV/Å. Atoms tagged 0 stayed where the potentials put them, and those tagged 2 moved as one body. The undoped stacks' and crystalline oxides' values were calculated beforehand in the DFT code, with the same PAW files. A threshold shift is the vacuum step of a blank, which is the same stack with a layer of HfO₂, less this stack's.", "check_against_measurements": "This method missed its check: for six elements, differences between mean shifts were 0.32 V off, where 0.25 was allowed and predicting no change gives 0.44. That supports a large change's direction, and not its size. The other quantities are unchecked. Measured with Ti alone, in other stacks: about +0.25 V for 1 nm of its oxide (Maeng et al., Applied Physics Letters 96, 082905, 2010).", "limits": "There is no silicon channel, gate metal or fixed charge, and the layer was put at the interface by hand. The potentials have no explicit long-range electrostatics. PET-MAD's energies favour large dipoles more than r²SCAN's do, so it probably exaggerates differences between layers. The slab's free faces can set its gap. The melt's height is fixed by an assumed volume for each oxide, which the added thickness mostly repeats.", "note": "This is one small glass. Its step scatters from glass to glass by 0.6 to 1.2 V, depending on the layer, so only the mean of many is a prediction. A state's shares are as the DFT code divides it among the atoms, and another division would give other shares.", "zero_of_the_shifts": "The blank only adds HfO₂ to HfO₂, which should shift nothing, yet its vacuum step lies 0.26 ± 0.05 V from that of the stack with no layer, for an unknown cause. So the zero of these shifts is unsure by about that much, and those from the blank were mostly more negative than the measured ones. This layer's mean shift is negative from the blank and positive from the stack with no layer, so the calculation doesn't show which way it moves a threshold.", "threshold_shift_of_all_cells_V": {"mean": -0.209, "standard_error": 0.064, "cells": 125, "mean_from_the_stack_with_no_layer": 0.057}, "r2SCAN": {"vacuum_step_hafnia_less_silica_eV": -1.089, "slab_gap_eV": 3.078, "highest_filled_state_shares": {"O": 0.95, "Si": 0.0, "Hf": 0.04, "Mg": 0.0, "Ti": 0.01}, "lowest_empty_state_shares": {"O": 0.2, "Si": 0.01, "Hf": 0.0, "Mg": 0.0, "Ti": 0.79}, "threshold_shift_V": -0.588, "largest_force_left_eV_per_angstrom": 0.088, "dopants": {"Mg": {"effective_coordination_number": 4.19, "oxygen_bond_angstrom": 2.006, "share_of_its_oxygens_on_Si": 0.25, "share_of_its_oxygens_on_Hf": 0.62}, "Ti": {"effective_coordination_number": 4.34, "oxygen_bond_angstrom": 1.87, "share_of_its_oxygens_on_Si": 0.46, "share_of_its_oxygens_on_Hf": 0.5}}, "Si_O_Si_bridges": 41, "oxygens_on_one_Si": 14, "O_O_bonds": 0}, "structure_from_the_learned_potentials": {"cell_angstrom": [10.5, 10.5, 29.0], "elements": "O O O O Si O O Si Si Si O O Si O O O O Si Si O O O O O Si Si O Si O O O O O Si Si Si O Si Si Si Si O O O O O O Si O O O O O O O O O O Si Si Si O O Si O O Si O O O Si O O O Hf O O Hf O O O Hf O O Hf O Hf Hf O O O O Hf Hf Hf O O O Hf Hf O O O O O O O Hf Hf Hf Hf O O Hf Hf O O O O Hf O O Hf Hf O Hf O Hf O O O Hf O O O O O O Hf O O O O O Mg O O O Ti O O Ti O Ti O O O Mg O Ti O O O O Ti Ti", "tags": "0100101111100111011011101001101010000000011100100110101000010000011011102121121212222122211211122112222222111111122211111211211212121212222212111111111111111111111111", "positions_angstrom": [[6.782, 2.084, 7.638], [8.438, 8.751, 11.082], [2.41, 1.189, 8.436], [6.141, 0.869, 5.399], [4.284, 2.962, 16.661], [6.708, 7.78, 6.667], [2.96, 9.418, 12.623], [2.026, 0.229, 12.666], [10.139, 5.044, 9.912], [5.474, 6.465, 11.242], [0.845, 2.319, 14.953], [4.824, 8.987, 5.52], [7.979, 6.825, 7.085], [4.058, 0.245, 10.473], [4.515, 6.25, 9.965], [5.536, 1.972, 16.632], [10.348, 5.186, 8.32], [2.587, 0.312, 9.84], [8.315, 7.448, 10.073], [9.706, 1.882, 8.041], [1.663, 0.711, 11.135], [9.68, 0.326, 15.82], [9.477, 6.4, 10.506], [5.014, 4.557, 7.836], [3.708, 8.067, 13.134], [10.426, 5.354, 6.705], [1.465, 5.712, 6.253], [2.276, 2.72, 14.303], [2.193, 9.305, 9.419], [2.702, 5.34, 8.531], [9.231, 3.721, 10.104], [10.083, 3.88, 6.148], [2.76, 1.462, 13.408], [9.359, 0.531, 8.875], [7.016, 2.098, 6.026], [4.957, 0.007, 6.127], [5.346, 5.989, 5.577], [6.513, 0.741, 8.495], [1.21, 9.049, 8.159], [5.143, 7.518, 6.187], [9.977, 2.309, 6.494], [6.907, 6.787, 10.555], [0.822, 4.754, 11.029], [1.941, 4.029, 13.346], [9.336, 6.486, 6.21], [7.905, 10.429, 8.514], [4.984, 7.676, 12.19], [2.366, 6.455, 7.404], [0.948, 1.643, 6.16], [4.093, 8.283, 14.684], [6.293, 1.166, 10.026], [7.331, 5.355, 7.274], [3.479, 3.153, 15.279], [8.602, 1.874, 5.686], [4.496, 3.668, 10.152], [1.222, 7.476, 7.949], [6.362, 3.542, 5.625], [3.753, 7.246, 7.05], [2.174, 0.802, 6.84], [5.515, 3.562, 11.458], [5.979, 4.816, 6.555], [10.334, 9.829, 8.434], [5.356, 10.391, 7.724], [4.13, 4.898, 9.152], [1.809, 9.721, 6.811], [4.99, 2.16, 12.11], [5.33, 0.795, 11.282], [3.577, 0.885, 6.019], [9.312, 1.008, 10.416], [7.114, 3.256, 11.449], [0.518, 4.34, 12.58], [8.545, 7.534, 8.405], [7.596, 5.591, 21.775], [9.377, 1.759, 19.947], [2.344, 6.71, 22.072], [2.31, 9.571, 19.745], [2.36, 1.771, 19.979], [9.346, 1.458, 22.073], [4.491, 4.38, 17.539], [7.594, 8.117, 21.583], [3.54, 7.648, 17.678], [4.094, 4.126, 23.172], [4.086, 2.87, 21.588], [5.845, 8.082, 23.534], [2.344, 1.461, 22.073], [5.562, 6.894, 19.734], [5.846, 6.708, 22.066], [4.094, 9.375, 23.169], [2.347, 5.276, 23.601], [0.568, 7.09, 17.938], [0.67, 7.776, 14.836], [0.591, 8.116, 21.585], [7.735, 8.526, 19.58], [2.245, 0.494, 18.248], [4.092, 3.181, 19.515], [5.848, 5.274, 23.595], [0.592, 2.867, 21.59], [7.921, 8.434, 14.107], [9.445, 0.534, 18.225], [5.846, 1.459, 22.071], [9.345, 2.831, 23.543], [2.342, 8.083, 23.541], [5.844, 0.023, 23.598], [2.346, 0.025, 23.599], [4.094, 0.344, 21.779], [7.594, 2.867, 21.587], [5.828, 4.289, 19.69], [9.352, 5.809, 18.132], [6.112, 0.445, 17.91], [0.598, 3.214, 19.436], [4.106, 8.484, 19.5], [4.152, 10.161, 18.145], [0.576, 9.725, 17.857], [0.594, 9.372, 23.17], [7.595, 9.371, 23.168], [9.346, 0.021, 23.6], [6.101, 10.224, 12.224], [5.78, 9.508, 16.356], [6.002, 9.502, 19.573], [7.267, 7.952, 16.308], [9.415, 6.997, 19.915], [7.595, 0.342, 21.781], [2.187, 5.858, 18.004], [7.578, 3.151, 19.432], [9.344, 8.08, 23.538], [0.647, 8.374, 19.494], [2.354, 7.012, 19.888], [7.596, 4.125, 23.168], [5.749, 1.73, 19.715], [9.344, 5.274, 23.597], [2.712, 6.8, 13.093], [0.595, 4.123, 23.174], [0.57, 1.779, 18.016], [5.844, 2.834, 23.539], [9.42, 9.615, 19.759], [0.595, 0.34, 21.78], [0.597, 5.589, 21.781], [2.344, 2.834, 23.545], [9.347, 6.708, 22.068], [4.086, 8.119, 21.585], [8.839, 6.664, 16.142], [4.094, 5.593, 21.78], [7.583, 7.112, 18.217], [2.29, 5.745, 15.972], [0.738, 9.438, 15.846], [10.473, 5.574, 13.513], [8.568, 0.709, 13.076], [7.546, 4.637, 17.902], [3.983, 8.967, 16.372], [5.458, 5.062, 12.103], [5.849, 6.624, 16.582], [10.029, 1.153, 14.316], [3.314, 2.246, 17.772], [8.756, 2.504, 11.31], [0.692, 10.428, 13.572], [9.313, 4.279, 19.634], [7.781, 1.711, 17.984], [9.396, 7.05, 14.333], [0.518, 4.606, 17.855], [1.605, 6.298, 14.445], [7.877, 9.61, 17.684], [10.0, 3.041, 12.654], [2.429, 4.36, 19.47], [2.556, 10.106, 16.225], [7.775, 9.598, 12.641], [6.045, 5.7, 18.212]]}, "structure_after_r2SCAN": {"cell_angstrom": [10.5, 10.5, 29.0], "elements": "O O O O Si O O Si Si Si O O Si O O O O Si Si O O O O O Si Si O Si O O O O O Si Si Si O Si Si Si Si O O O O O O Si O O O O O O O O O O Si Si Si O O Si O O Si O O O Si O O O Hf O O Hf O O O Hf O O Hf O Hf Hf O O O O Hf Hf Hf O O O Hf Hf O O O O O O O Hf Hf Hf Hf O O Hf Hf O O O O Hf O O Hf Hf O Hf O Hf O O O Hf O O O O O O Hf O O O O O Mg O O O Ti O O Ti O Ti O O O Mg O Ti O O O O Ti Ti", "tags": "0100101111100111011011101001101010000000011100100110101000010000011011102121121212222122211211122112222222111111122211111211211212121212222212111111111111111111111111", "positions_angstrom": [[6.782, 2.084, 7.638], [8.456, 8.823, 10.956], [2.41, 1.189, 8.436], [6.141, 0.869, 5.399], [4.335, 2.915, 16.221], [6.708, 7.78, 6.667], [2.75, 9.25, 12.288], [1.946, 0.12, 12.497], [10.086, 5.04, 9.884], [5.506, 6.473, 11.186], [0.992, 2.292, 14.68], [4.824, 8.987, 5.52], [7.979, 6.825, 7.085], [4.043, 0.285, 10.47], [4.581, 6.266, 9.889], [5.525, 1.861, 16.132], [10.348, 5.186, 8.32], [2.588, 0.314, 9.808], [8.344, 7.461, 10.054], [9.706, 1.882, 8.041], [1.598, 0.75, 11.026], [9.588, 0.519, 15.524], [9.506, 6.426, 10.517], [5.014, 4.557, 7.836], [3.522, 7.915, 12.763], [10.426, 5.354, 6.705], [1.465, 5.712, 6.253], [2.416, 2.574, 13.956], [2.222, 9.299, 9.395], [2.702, 5.34, 8.531], [9.112, 3.771, 10.083], [10.083, 3.88, 6.148], [2.873, 1.165, 13.295], [9.359, 0.531, 8.875], [7.016, 2.098, 6.026], [4.957, 0.007, 6.127], [5.346, 5.989, 5.577], [6.513, 0.741, 8.495], [1.21, 9.049, 8.159], [5.143, 7.518, 6.187], [9.977, 2.309, 6.494], [6.962, 6.782, 10.57], [0.831, 4.688, 10.859], [2.107, 3.696, 12.823], [9.336, 6.486, 6.21], [7.905, 10.429, 8.514], [4.976, 7.718, 12.071], [2.366, 6.455, 7.404], [0.948, 1.643, 6.16], [3.57, 7.967, 14.39], [6.282, 1.198, 10.018], [7.331, 5.355, 7.274], [3.62, 3.178, 14.814], [8.602, 1.874, 5.686], [4.469, 3.684, 10.166], [1.222, 7.476, 7.949], [6.362, 3.542, 5.625], [3.753, 7.246, 7.05], [2.174, 0.802, 6.84], [5.479, 3.594, 11.475], [5.979, 4.816, 6.555], [10.334, 9.829, 8.434], [5.356, 10.391, 7.724], [4.13, 4.898, 9.152], [1.809, 9.721, 6.811], [4.959, 2.19, 12.118], [5.309, 0.84, 11.276], [3.577, 0.885, 6.019], [9.31, 1.026, 10.396], [7.067, 3.28, 11.485], [0.648, 4.243, 12.404], [8.545, 7.534, 8.405], [7.515, 5.606, 21.312], [9.313, 1.791, 19.489], [2.263, 6.726, 21.608], [2.24, 9.589, 19.284], [2.302, 1.792, 19.512], [9.265, 1.474, 21.61], [4.579, 4.287, 17.115], [7.512, 8.133, 21.12], [3.44, 7.657, 17.258], [4.013, 4.142, 22.708], [4.005, 2.885, 21.125], [5.763, 8.098, 23.071], [2.262, 1.477, 21.61], [5.436, 6.884, 19.27], [5.765, 6.724, 21.603], [4.012, 9.391, 22.706], [2.266, 5.292, 23.138], [0.472, 7.097, 17.497], [0.641, 7.824, 14.506], [0.51, 8.132, 21.122], [7.696, 8.533, 19.127], [2.188, 0.513, 17.797], [4.056, 3.173, 19.057], [5.766, 5.29, 23.132], [0.511, 2.883, 21.127], [7.977, 8.464, 13.847], [9.385, 0.564, 17.772], [5.764, 1.475, 21.608], [9.264, 2.847, 23.08], [2.261, 8.099, 23.078], [5.763, 0.039, 23.135], [2.264, 0.041, 23.136], [4.013, 0.36, 21.316], [7.513, 2.882, 21.124], [5.785, 4.299, 19.302], [9.268, 5.793, 17.706], [6.059, 0.39, 17.43], [0.534, 3.225, 18.995], [4.042, 8.504, 19.062], [4.097, 10.15, 17.69], [0.507, 9.741, 17.395], [0.513, 9.388, 22.707], [7.514, 9.387, 22.705], [9.264, 0.037, 23.137], [6.079, 10.239, 12.181], [5.656, 9.409, 15.836], [5.947, 9.483, 19.113], [7.199, 7.898, 15.889], [9.333, 7.027, 19.463], [7.514, 0.358, 21.318], [2.078, 5.872, 17.614], [7.51, 3.15, 18.988], [9.262, 8.096, 23.074], [0.572, 8.401, 19.035], [2.258, 7.031, 19.449], [7.515, 4.141, 22.705], [5.659, 1.722, 19.235], [9.262, 5.29, 23.134], [2.618, 6.607, 12.528], [0.514, 4.139, 22.711], [0.519, 1.798, 17.584], [5.762, 2.85, 23.076], [9.352, 9.645, 19.303], [0.514, 0.356, 21.317], [0.515, 5.605, 21.318], [2.262, 2.849, 23.082], [9.265, 6.724, 21.605], [4.005, 8.135, 21.122], [8.754, 6.577, 15.73], [4.012, 5.608, 21.317], [7.492, 7.082, 17.799], [2.328, 5.652, 15.629], [0.655, 9.548, 15.387], [10.712, 5.469, 13.391], [8.515, 0.863, 12.87], [7.482, 4.605, 17.456], [3.856, 8.946, 15.965], [5.441, 5.108, 12.09], [5.777, 6.573, 16.14], [10.022, 1.335, 14.045], [3.299, 2.228, 17.288], [8.69, 2.503, 11.282], [0.579, 10.435, 13.373], [9.236, 4.294, 19.207], [7.692, 1.679, 17.571], [9.455, 6.959, 13.996], [0.436, 4.61, 17.427], [1.743, 6.456, 14.178], [7.805, 9.578, 17.197], [10.001, 3.042, 12.571], [2.389, 4.362, 19.001], [2.49, 10.142, 15.796], [7.8, 9.699, 12.481], [5.978, 5.678, 17.785]]}, "run_times": ["melt and quench of 2 cells with the learned potential PET-MAD, 64 runs (166 atoms): 2,293 to 5,733 s each on 4 vCPUs (AMD EPYC, Intel Xeon).", "r²SCAN relaxation, 127 runs (166 atoms): 90 to 1,188 s each on 16 vCPUs (AMD EPYC, Intel Xeon).", "HSE06 single point, 4 runs (166 atoms): 429 to 590 s each on 16 vCPUs (AMD EPYC)."]}